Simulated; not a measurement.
{"material": "amorphous SiO₂/largely crystalline HfO₂ with an oxide layer of 75% Dy and 25% B", "family": "dipole layers between amorphous silica and largely crystalline hafnia", "design": {"dopant": "Dy", "codopant": "B", "share": 25}, "added_cations_1e14_per_cm2": {"B": 1.81, "Dy": 5.44}, "method": "Learned potentials made this structure. NEP89 quenched the two films, and PET-MAD relaxed them, and then, with every mass set to 25 u, melted the middle of the stack at 5000 K, held it at 3200 K for 4.5 ps, cooled it to 1400 K in 9 ps and then to 100 K, and relaxed it. r²SCAN in our DFT code at 500 eV (PAW, Γ point, dipole correction) then relaxed it for up to 12 steps, towards 0.12 eV/Å. Atoms tagged 0 stayed where the potentials put them, and those tagged 2 moved as one body. The undoped stacks' and crystalline oxides' values were calculated beforehand in our DFT code, with the same PAW files. A threshold shift is the vacuum step of a blank, which is the same stack with a layer of HfO₂, less this stack's. The learned potential is poor for open 4f shells, so it melted Y in place of Dy, and only the DFT relaxation tells the two apart. There Dy is trivalent, with its 4f electrons held in the core, so their levels are left out of the gap.", "check_against_measurements": "This method missed its check: for six elements, differences between mean shifts were 0.32 V off, where 0.25 was allowed and predicting no change gives 0.44. That supports a large change's direction, and not its size. The other quantities are unchecked. No measured shift was compared for B. Measured with Dy alone, in other stacks: about −0.25 V from a 1 nm cap, of which an unknown share reached the interface (Van Elshocht et al., Journal of Vacuum Science and Technology B 27, 209, 2009).", "limits": "There is no silicon channel, gate metal or fixed charge, and the layer was put at the interface by hand. The potentials have no explicit long-range electrostatics. PET-MAD's energies favour large dipoles more than r²SCAN's do, so it probably exaggerates differences between layers. The slab's free faces can set its gap. The melt's height is fixed by an assumed volume for each oxide, which the added thickness mostly repeats.", "note": "This is one small glass. Its step scatters from glass to glass by 0.6 to 1.2 V, depending on the layer, so only the mean of many is a prediction. A state's shares are as our DFT code divides it among the atoms, and another division would give other shares.", "caution": "Some of these results are doubtful; see the notes after them.", "zero_of_the_shifts": "The blank only adds HfO₂ to HfO₂, which should shift nothing, yet its vacuum step lies 0.26 ± 0.05 V from that of the stack with no layer, for an unknown cause. So the zero of these shifts is unsure by about that much, and those from the blank were mostly more negative than the measured ones. This layer's mean shift is negative from the blank and positive from the stack with no layer, so the calculation doesn't show which way it moves a threshold.", "threshold_shift_of_all_cells_V": {"mean": -0.259, "standard_error": 0.069, "cells": 128, "mean_from_the_stack_with_no_layer": 0.006}, "r2SCAN": {"vacuum_step_hafnia_less_silica_eV": -1.43, "slab_gap_eV": 3.721, "highest_filled_state_shares": {"O": 0.96, "Si": 0.03, "Hf": 0.01, "B": 0.0, "Dy": 0.01}, "lowest_empty_state_shares": {"O": 0.42, "Si": 0.0, "Hf": 0.57, "B": 0.0, "Dy": 0.0}, "threshold_shift_V": -0.245, "largest_force_left_eV_per_angstrom": 0.087, "dopants": {"B": {"effective_coordination_number": 2.93, "oxygen_bond_angstrom": 1.373, "share_of_its_oxygens_on_Si": 0.33, "share_of_its_oxygens_on_Hf": 0.5}, "Dy": {"effective_coordination_number": 4.88, "oxygen_bond_angstrom": 2.231, "share_of_its_oxygens_on_Si": 0.48, "share_of_its_oxygens_on_Hf": 0.52}}, "Si_O_Si_bridges": 38, "oxygens_on_one_Si": 20, "O_O_bonds": 0}, "structure_from_the_learned_potentials": {"cell_angstrom": [10.5, 10.5, 29.0], "elements": "O O O Si O O O Si Si Si O O O O Si O O O O O O O O O O Si Si O O O Si Si O Si O O Si O O O Si Si Si O Si O O Si O O O O O O O O Si O Si O O Si Si O Si O Si Si O Si O O O Hf O O Hf O O Hf O O O Hf O O Hf Hf Hf O O Hf Hf O O O Hf Hf O O O O O O O Hf O Hf Hf Hf O O O O O O O Hf O O Hf O O Hf O Hf O O O Hf Hf O Hf O O O O O O O O Hf Hf O O O O B O B O O Dy Dy Dy O Dy O O O O O Dy Dy", "tags": "10011101101011011000001010011010111000100000101001110010001011000011011122122111111212222111221121222212211112121222111122112111111121211222212111111111111111111111", "positions_angstrom": [[3.414, 2.127, 12.442], [8.244, 7.063, 5.081], [1.873, 1.411, 6.9], [8.752, 0.669, 15.59], [1.799, 3.413, 9.227], [2.322, 6.115, 10.047], [1.326, 9.439, 7.169], [7.352, 6.228, 10.859], [0.153, 3.073, 9.319], [7.905, 9.722, 8.376], [5.812, 6.486, 11.205], [9.821, 8.393, 6.359], [5.23, 3.57, 12.885], [3.699, 2.56, 15.101], [4.308, 3.884, 6.289], [1.425, 8.12, 11.626], [5.754, 1.472, 11.056], [9.495, 9.501, 8.706], [7.973, 9.884, 5.165], [5.726, 4.216, 5.566], [7.394, 2.097, 5.433], [3.8, 10.243, 7.394], [10.462, 5.381, 12.644], [7.485, 3.846, 7.482], [7.954, 4.963, 11.724], [7.238, 3.66, 5.87], [0.405, 1.994, 6.649], [10.318, 2.363, 10.688], [7.338, 5.707, 9.287], [1.698, 5.361, 7.636], [4.645, 9.148, 12.885], [2.68, 9.256, 8.017], [4.22, 3.74, 10.5], [1.976, 9.6, 11.287], [8.12, 0.518, 11.795], [7.784, 0.582, 7.495], [1.443, 4.853, 6.105], [3.001, 4.612, 5.595], [3.385, 9.822, 12.131], [8.394, 4.509, 5.091], [8.338, 4.94, 8.34], [3.43, 1.327, 7.29], [1.965, 6.646, 8.575], [0.536, 7.417, 8.632], [6.717, 0.114, 11.122], [4.382, 4.26, 7.893], [9.675, 4.419, 9.234], [0.031, 8.687, 7.762], [7.431, 8.528, 7.338], [2.348, 9.632, 9.619], [9.833, 0.395, 14.423], [2.723, 9.994, 15.923], [0.649, 3.451, 6.012], [0.347, 5.81, 5.302], [5.932, 9.475, 11.957], [4.195, 2.248, 6.202], [9.213, 5.822, 5.617], [9.158, 5.789, 7.244], [4.758, 2.598, 11.614], [9.852, 1.128, 5.769], [2.695, 1.519, 18.095], [8.972, 4.697, 12.966], [8.248, 0.815, 5.942], [3.086, 7.684, 7.956], [8.273, 8.459, 5.922], [10.147, 2.132, 8.045], [9.754, 3.503, 16.277], [3.454, 3.449, 9.07], [3.798, 1.894, 8.762], [3.736, 3.242, 13.652], [9.496, 0.143, 16.999], [6.974, 9.962, 9.655], [9.158, 1.048, 21.643], [5.235, 9.885, 22.344], [3.628, 7.827, 18.066], [3.961, 2.742, 23.542], [5.434, 6.206, 22.032], [5.188, 9.783, 14.39], [5.217, 9.746, 20.172], [7.515, 6.722, 15.607], [6.629, 4.264, 18.617], [8.474, 5.607, 14.24], [8.546, 2.303, 15.919], [2.854, 7.768, 23.288], [7.692, 7.005, 18.526], [1.066, 4.418, 21.849], [5.328, 2.672, 22.001], [7.788, 1.006, 23.18], [0.396, 6.414, 21.831], [0.299, 3.712, 15.144], [2.808, 4.45, 18.193], [5.674, 8.057, 18.615], [2.614, 4.421, 23.151], [3.415, 9.723, 23.737], [8.832, 3.938, 21.317], [0.59, 8.373, 17.878], [10.496, 2.616, 22.108], [7.842, 5.353, 19.809], [6.033, 8.154, 22.833], [6.883, 5.993, 23.529], [3.82, 4.325, 21.506], [6.348, 4.391, 21.625], [1.621, 6.251, 20.088], [8.748, 9.526, 23.142], [1.16, 8.363, 22.379], [3.772, 1.078, 16.518], [3.11, 5.681, 16.093], [3.501, 0.465, 19.614], [0.83, 4.44, 19.06], [8.009, 7.627, 22.703], [9.017, 7.971, 16.303], [9.157, 2.675, 23.661], [8.694, 4.629, 16.77], [1.483, 2.751, 23.714], [1.584, 6.177, 23.593], [1.138, 0.759, 22.173], [9.851, 10.028, 19.588], [6.329, 0.851, 18.888], [9.774, 5.503, 19.521], [5.835, 7.69, 16.681], [10.245, 9.856, 21.58], [3.888, 7.795, 21.63], [7.256, 9.57, 18.494], [9.84, 1.378, 18.813], [6.172, 0.062, 23.919], [2.026, 7.95, 19.128], [2.068, 9.706, 20.02], [5.274, 6.371, 19.789], [4.668, 10.36, 17.964], [9.005, 8.522, 18.202], [9.814, 1.359, 12.308], [8.488, 7.372, 10.926], [7.92, 4.319, 23.027], [9.543, 7.914, 21.161], [6.451, 0.944, 21.615], [7.301, 6.748, 21.102], [8.016, 1.915, 18.859], [6.682, 2.758, 23.51], [9.313, 6.051, 23.039], [3.838, 0.946, 21.666], [4.039, 6.034, 23.551], [6.895, 3.615, 16.759], [2.713, 1.142, 23.312], [0.479, 2.56, 20.029], [1.02, 5.476, 17.233], [1.61, 7.634, 14.922], [5.746, 1.944, 17.141], [2.373, 5.242, 17.113], [0.884, 0.168, 11.815], [6.563, 9.486, 14.685], [2.931, 4.642, 13.41], [7.045, 8.268, 14.401], [4.556, 4.382, 19.37], [0.009, 6.738, 10.945], [0.62, 9.252, 15.709], [4.986, 2.19, 19.845], [3.894, 5.983, 11.746], [6.197, 5.11, 15.841], [9.124, 3.086, 13.106], [4.214, 7.637, 13.31], [10.499, 2.972, 17.641], [7.29, 0.02, 15.288], [1.234, 5.542, 14.576], [3.759, 7.833, 15.658]]}, "structure_after_r2SCAN": {"cell_angstrom": [10.5, 10.5, 29.0], "elements": "O O O Si O O O Si Si Si O O O O Si O O O O O O O O O O Si Si O O O Si Si O Si O O Si O O O Si Si Si O Si O O Si O O O O O O O O Si O Si O O Si Si O Si O Si Si O Si O O O Hf O O Hf O O Hf O O O Hf O O Hf Hf Hf O O Hf Hf O O O Hf Hf O O O O O O O Hf O Hf Hf Hf O O O O O O O Hf O O Hf O O Hf O Hf O O O Hf Hf O Hf O O O O O O O O Hf Hf O O O O B O B O O Dy Dy Dy O Dy O O O O O Dy Dy", "tags": "10011101101011011000001010011010111000100000101001110010001011000011011122122111111212222111221121222212211112121222111122112111111121211222212111111111111111111111", "positions_angstrom": [[3.357, 2.08, 12.234], [8.244, 7.063, 5.081], [1.873, 1.411, 6.9], [8.63, 0.55, 15.371], [1.797, 3.417, 9.213], [2.325, 6.09, 10.028], [1.326, 9.439, 7.169], [7.278, 6.24, 10.791], [0.153, 3.076, 9.312], [7.905, 9.722, 8.376], [5.744, 6.517, 11.117], [9.821, 8.393, 6.359], [5.202, 3.43, 12.851], [3.535, 2.403, 14.902], [4.308, 3.884, 6.289], [1.325, 8.079, 11.542], [5.75, 1.45, 10.941], [9.495, 9.501, 8.706], [7.973, 9.884, 5.165], [5.726, 4.216, 5.566], [7.394, 2.097, 5.433], [3.8, 10.243, 7.394], [10.34, 5.231, 12.49], [7.485, 3.846, 7.482], [7.821, 4.902, 11.574], [7.238, 3.66, 5.87], [0.405, 1.994, 6.649], [10.323, 2.376, 10.682], [7.328, 5.776, 9.209], [1.698, 5.361, 7.636], [4.532, 9.109, 12.815], [2.68, 9.256, 8.017], [4.254, 3.762, 10.45], [1.89, 9.556, 11.233], [8.064, 0.43, 11.714], [7.784, 0.582, 7.495], [1.443, 4.853, 6.105], [3.001, 4.612, 5.595], [3.265, 9.797, 12.112], [8.394, 4.509, 5.091], [8.338, 4.94, 8.34], [3.43, 1.327, 7.29], [1.965, 6.646, 8.575], [0.536, 7.417, 8.632], [6.651, 0.064, 11.058], [4.382, 4.26, 7.893], [9.67, 4.428, 9.239], [0.031, 8.687, 7.762], [7.431, 8.528, 7.338], [2.328, 9.626, 9.602], [9.721, 0.281, 14.217], [2.518, 9.749, 15.643], [0.649, 3.451, 6.012], [0.347, 5.81, 5.302], [5.814, 9.47, 11.898], [4.195, 2.248, 6.202], [9.213, 5.822, 5.617], [9.158, 5.789, 7.244], [4.753, 2.558, 11.509], [9.852, 1.128, 5.769], [2.528, 1.276, 17.739], [8.827, 4.597, 12.81], [8.248, 0.815, 5.942], [3.086, 7.684, 7.956], [8.273, 8.459, 5.922], [10.147, 2.132, 8.045], [9.568, 3.372, 16.054], [3.447, 3.452, 9.049], [3.798, 1.894, 8.762], [3.656, 3.139, 13.496], [9.37, 0.015, 16.751], [6.917, 9.894, 9.612], [8.861, 0.829, 21.321], [4.937, 9.666, 22.022], [3.418, 7.688, 17.829], [3.663, 2.523, 23.219], [5.136, 5.986, 21.709], [5.047, 9.722, 14.325], [4.974, 9.516, 19.862], [7.328, 6.58, 15.44], [6.392, 4.047, 18.305], [8.349, 5.52, 14.075], [8.384, 2.17, 15.668], [2.556, 7.548, 22.966], [7.469, 6.752, 18.194], [0.769, 4.199, 21.526], [5.03, 2.453, 21.679], [7.49, 0.786, 22.857], [0.099, 6.195, 21.509], [0.141, 3.512, 14.933], [2.537, 4.209, 17.972], [5.47, 7.86, 18.357], [2.316, 4.202, 22.828], [3.117, 9.503, 23.414], [8.535, 3.698, 20.999], [0.421, 8.172, 17.649], [10.198, 2.397, 21.786], [7.6, 5.126, 19.495], [5.736, 7.934, 22.511], [6.585, 5.774, 23.206], [3.523, 4.106, 21.183], [6.051, 4.172, 21.302], [1.41, 6.049, 19.846], [8.45, 9.307, 22.819], [0.862, 8.144, 22.056], [3.63, 0.815, 16.188], [2.923, 5.49, 15.936], [3.303, 0.255, 19.275], [0.606, 4.244, 18.865], [7.712, 7.408, 22.38], [8.838, 7.837, 16.111], [8.859, 2.456, 23.339], [8.49, 4.479, 16.552], [1.186, 2.532, 23.391], [1.287, 5.957, 23.27], [0.84, 0.54, 21.851], [9.652, 9.836, 19.289], [6.14, 0.642, 18.578], [9.556, 5.341, 19.336], [5.614, 7.499, 16.435], [9.948, 9.636, 21.258], [3.59, 7.576, 21.308], [7.088, 9.338, 18.28], [9.639, 1.184, 18.516], [5.874, -0.157, 23.597], [1.842, 7.759, 18.918], [1.858, 9.539, 19.73], [5.014, 6.15, 19.483], [4.528, 10.132, 17.629], [8.832, 8.267, 18.03], [9.73, 1.292, 12.228], [8.422, 7.362, 10.949], [7.623, 4.1, 22.704], [9.245, 7.716, 20.793], [6.154, 0.725, 21.292], [7.028, 6.52, 20.776], [7.816, 1.71, 18.573], [6.384, 2.538, 23.187], [9.015, 5.832, 22.716], [3.54, 0.727, 21.343], [3.742, 5.814, 23.228], [6.698, 3.428, 16.444], [2.416, 0.922, 22.99], [0.279, 2.345, 19.756], [0.791, 5.307, 17.01], [1.415, 7.415, 14.685], [5.583, 1.744, 16.839], [2.135, 5.042, 16.916], [0.79, 0.118, 11.725], [6.426, 9.368, 14.561], [2.879, 4.552, 13.256], [6.873, 8.15, 14.244], [4.332, 4.147, 19.059], [-0.083, 6.678, 10.88], [0.416, 9.029, 15.48], [4.757, 1.964, 19.526], [3.845, 5.95, 11.675], [6.015, 4.937, 15.544], [8.904, 2.992, 12.973], [4.116, 7.585, 13.196], [10.274, 2.832, 17.425], [7.181, -0.107, 15.112], [1.115, 5.327, 14.38], [3.526, 7.654, 15.473]]}, "notes_on_the_results": {"known_limit": "Where our DFT code holds a lanthanide's 4f shell in the core, it uses pslibrary's PAW files with an added f projector. That projector was set by agreement with VASP, so a repeat in VASP isn't wholly independent. "}, "run_times": ["melt and quench of 2 cells with the learned potential PET-MAD, 64 runs (164 atoms): 3,274 to 5,510 s each on 4 vCPUs (AMD EPYC).", "r²SCAN relaxation in our DFT code, 128 runs (164 atoms): 138 to 979 s each on 16 vCPUs (AMD EPYC, Intel Xeon).", "HSE06 single point in our DFT code, 4 runs (164 atoms): 504 to 807 s each on 16 vCPUs (AMD EPYC)."]}